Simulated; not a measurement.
{"fragment": "SiN(CH3)2", "formula": "SiC2H6N", "face": "PtSi(011)", "about": "Part of a network of reactions for the thermal atomic layer deposition of PtSi on itself. The slab was cut from the crystal at rev-vdW-DF2's lattice (a = 5.657, b = 3.626, c = 5.967 Å), and is 8.2 Å thick, with its lowest 50% of atoms held and Si outermost. In rev-vdW-DF2 it had the lowest surface energy of 37 endings of 9 low-index faces that aren't polar, each in its smallest cell, at chemical potentials midway between those of the film's equilibria with its two neighbouring solids. In rev-vdW-DF2's tests of this slab with Cl, CO and an adatom, a finer k-mesh than the energies' moved an energy of adsorption by up to 0.02 eV (1.4%), and more held layers by 0.11 eV (9.7%), where the percentages are of those energies' mean size.", "method": "Plane-wave PAW DFT. rev-vdW-DF2 made the structures and vibrations, from starts that learned potentials proposed, and r²SCAN+rVV10, optB88-vdW and RPBE are single points on those structures. optB88-vdW is close kin to rev-vdW-DF2, so their agreement shows little, and RPBE has no dispersion, so it binds large fragments too weakly. A star marks what is adsorbed. Each fragment is alone in its cell on a clean face, where a film that grows is crowded and rough. Energies are electronic, with no zero-point energy unless they say so. The slab is Pt48Si48, with its lowest 48 atoms held, in a cell of 1.58 nm² by 25 Å, with a dipole correction. Its k-mesh is 2×2 shifted for structures and 2×2 shifted for energies, which are extrapolated from a Gaussian smearing of 0.2 eV. Each energy had a search for lower electronic states. rev-vdW-DF2's also tested for a magnet, and the other methods have spin only where it found one. Free molecules and solids were relaxed in rev-vdW-DF2 too, in cells and meshes of their own, and each method has one cutoff for them and the slab. Atoms count as bonded within 1.22 times the sum of their covalent radii plus 0.1 Å, and hollows of different stacking aren't told apart. Wavenumbers are with the slab held still, so by the reduced mass the stretch of a bond to one of its atoms is too low, by up to about half where that atom is much the lighter.", "search": "The learned potential PET-MAD relaxed 112 starts, which were made by docking it at random sites. It then tried 64 changes to the lowest. Another learned potential relaxed 144 more starts. DFT relaxed 5 of the proposed structures.", "known_errors": ["Against 9 binding energies of H, O and small molecules on Ru, Rh and Ir, derived from measurements, the mean absolute error was 0.33 eV (29% of the mean size) in rev-vdW-DF2, 0.49 (43%) in r²SCAN+rVV10, 0.33 (29%) in optB88-vdW and 0.29 (25%) in RPBE. In rev-vdW-DF2, all of them were too strong. RPBE's error is mostly that of NH₃ and two alkanes, which it binds too weakly or not at all. In rev-vdW-DF2, 7 differences between them of over 0.2 eV (0.61 on average) were 25% off, and 100% had the right sign. So rev-vdW-DF2 missed our pass mark (0.2 eV and 25%, with differences under 50% off and 85% right in sign). Trends between faces are barely tested. No measured case had a halogen, a precursor or a large ligand, or was on Mo or a compound.", "A random 75 early fragments were searched again, about three times as hard and from another seed. In rev-vdW-DF2 that found a state over 0.1 eV lower (3% of a mean formation energy) in 6 of them, by at most 0.8 eV. The larger ones among them had had about 50 to 65 starts on PET-MAD, where later ones have 112."], "formation_energy_eV": {"reaction": "2 CH4(g) + NH3(g) + SiH4(g) → SiN(CH3)2* + 4.5 H2(g)", "rev-vdW-DF2": 0.58, "r²SCAN+rVV10": 0.76, "optB88-vdW": 0.6, "RPBE": 1.99, "range": "1.41 eV, 144% of their mean size (0.18 eV without RPBE)", "signs": "agree"}, "in_rev-vdW-DF2": {"bonded": "N to 1 Si; Si to 1 Pt and 1 Si", "bonds_to_the_slab_Å": {"N5–Si(s)": [1.86], "Si10–Si(s)": [2.42], "Si10–Pt(s)": [2.5]}, "own_bonds_Å": {"C1–N5": 1.49, "N5–C6": 1.49, "N5–Si10": 2.1}, "bader_charge_e": -0.0, "bader_charges_e": {"C1": 0.28, "N5": -1.46, "C6": 0.27, "Si10": 0.73}, "work_function_eV": {"clean": 5.07, "with_it": 4.46}, "d_band_centre_of_the_bonded_atoms_when_clean_eV": -3.28, "largest_move_of_a_slab_atom_Å": 0.15, "poses_and_their_eV_above_it_on_the_structures_mesh": [["N to 1 Si; Si to 1 Pt and 1 Si", 0.0], ["N to 1 Si; Si to 1 Pt and 1 Si", 0.14], ["Si to 2 Pt and 1 Si", 0.16], ["Si to 1 Pt and 2 Si", 0.35]], "structure_Å": "C1 0.00 0.00 2.37; H2 1.05 0.27 2.56; H3 -0.51 -0.19 3.32; H4 -0.02 -0.91 1.75; N5 -0.69 1.11 1.66; C6 -0.58 2.35 2.48; H7 -0.97 2.16 3.49; H8 0.47 2.67 2.54; H9 -1.16 3.16 2.01; Si10 -2.75 0.80 1.37; Si(s) -0.26 1.35 -0.13; Pt(s) -2.51 1.20 -1.10; Si(s) -2.65 -1.22 0.04"}, "run_times": ["a search for a fragment's poses with the learned potential PET-MAD (106 atoms): 459 s on 16 vCPUs (AMD EPYC).", "relaxations with a learned potential, and not DFT (106 atoms): 27 s on one shared H100.", "rev-vdW-DF2 relaxation of a slab, 6 runs (96 to 106 atoms): 43 to 562 s each on 16 vCPUs (AMD EPYC, Intel Xeon).", "rev-vdW-DF2 single point on a slab, with a search for lower electronic states, 3 runs (96 to 106 atoms): 25 to 606 s each on 16 vCPUs (AMD EPYC, Intel Xeon).", "r²SCAN+rVV10 single point on a slab, with a search for lower electronic states, 2 runs (96 to 106 atoms): 137 to 181 s each on 16 vCPUs (AMD EPYC, Intel Xeon).", "optB88-vdW single point on a slab, with a search for lower electronic states, 2 runs (96 to 106 atoms): 42 to 46 s each on 16 vCPUs (AMD EPYC).", "RPBE single point on a slab, with a search for lower electronic states, 2 runs (96 to 106 atoms): 25 to 32 s each on 16 vCPUs (AMD EPYC).", "rev-vdW-DF2 force constants of an adsorbate by finite differences in the DFT code, 2 runs (106 atoms): 873 to 1,571 s each on 16 vCPUs (Intel Xeon)."]}